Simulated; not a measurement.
{"formula": "SrMg5Ge3", "space_group": "Cmcm", "property": "electric field gradients and quadrupole couplings", "method": {"name": "r²SCAN", "program": "dft", "known_error": "In our tests on 74 crystals, 83 quadrupole couplings of various elements lay typically 10% from the measured ones, and within 25% four times in five, though small ones can be far off."}, "notes": ["The gradients are for atoms at rest. Vzz is the tensor's principal value of largest size. A coupling is the size of eQVzz/h, for the isotope's tabulated quadrupole moment Q (Stone, IAEA, INDC(NDS)-0833, 2021). A site's number counts its element's sites in the structure's order."], "caution": "Some of these results are doubtful; see the notes after them.", "values": {"sites": {"Sr": {"Vzz_1e21_V_per_m2": 4.38, "asymmetry": 0.32, "isotope": "87Sr", "quadrupole_coupling_size_MHz": 32.3, "highest_NQR_line_MHz": 5.34}, "Mg1": {"Vzz_1e21_V_per_m2": 1.66, "asymmetry": 0.12, "Vzz_axis": "at 50° to its shortest bond (to Mg)", "isotope": "25Mg", "quadrupole_coupling_size_MHz": 7.99, "highest_NQR_line_MHz": 2.39}, "Mg2": {"Vzz_1e21_V_per_m2": -1.29, "asymmetry": 0.12, "Vzz_axis": "towards a neighbouring Ge", "isotope": "25Mg", "quadrupole_coupling_size_MHz": 6.22, "highest_NQR_line_MHz": 1.86}, "Mg3": {"Vzz_1e21_V_per_m2": 0.91, "asymmetry": 0.34, "Vzz_axis": "along b", "isotope": "25Mg", "quadrupole_coupling_size_MHz": 4.38, "highest_NQR_line_MHz": 1.29}, "Ge1": {"Vzz_1e21_V_per_m2": -4.33, "asymmetry": 0.39, "isotope": "73Ge", "quadrupole_coupling_size_MHz": 20.5, "highest_NQR_line_MHz": 3.38}, "Ge2": {"Vzz_1e21_V_per_m2": 1.87, "asymmetry": 0.81, "isotope": "73Ge", "quadrupole_coupling_size_MHz": 8.87, "highest_NQR_line_MHz": 1.4}}}, "structure": {"cell": {"a": 4.421, "b": 14.655, "c": 12.8}, "sites": [["Sr", "4c", 0, 0.1428, 0.25], ["Mg", "4a", 0, 0, 0], ["Mg", "8f", 0, 0.1944, 0.5648], ["Mg", "8f", 0, 0.449, 0.1389], ["Ge", "4c", 0, 0.9065, 0.25], ["Ge", "8f", 0, 0.3761, 0.5555]], "relaxed_in": "r²SCAN", "starting_structure": "a calculated one from the Alexandria database"}, "ground_state": {"method": "r²SCAN", "program": "dft", "energy_above_hull_meV_per_atom": 65, "magnetic_order": "none"}, "notes_on_the_results": {"notes": ["At Sr, Ge1 and Ge2, a coarser mesh of k-points may change the gradient by up to a quarter, or by 0.04 × 10²¹ V/m² where it is small.", "Where the asymmetry is near 1, Vzz's sign and axis say little.", "The remaining notes are on the crystal's structure and ground state.", "The ground state's bands, in r²SCAN, touch or overlap only slightly, and that functional can close a real gap."]}, "run_times": {"this_property": ["r²SCAN single point with electric field gradients, 2 runs (18 atoms): 28 s (450 k-points) and 38 s (240 k-points) on 16 vCPUs (Intel Xeon)."]}}